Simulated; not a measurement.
{"formula": "MgHf2Rh4Sn", "space_group": "R-3m", "property": "Bader charges", "method": {"name": "r²SCAN, with Bader's analysis of the density", "program": "our DFT code", "known_error": "In our tests on over 100 crystals, our DFT code's and VASP's mean charges of an element differed by 0.01 e in the median, and by about 0.3 e at most, in perchlorates, where our DFT code's match a calculation with all the electrons."}, "notes": ["Sites are numbered by element in the order of the structure's list, and are given only where an element's atoms differ by 0.05 e or more.", "A Bader charge is not an oxidation state: in a salt it's usually smaller, and in an alloy it also counts how the atoms share the space.", "Our own script averages the atoms' charges, and gives any maximum of the density on a bond between two like atoms of a non-metal or metalloid to those atoms.", "Electrons between the atoms, as in an electride, count as an atom's unless the density has a maximum there.", "The values leave out spin–orbit coupling."], "caution": "The crystal's structure or ground state is in some doubt; see the notes after the results.", "structure": {"cell": {"a": 4.519, "c": 22.198}, "sites": [["Mg", "3a", 0, 0, 0], ["Hf", "6c", 0, 0, 0.2517], ["Rh", "6c", 0, 0, 0.1238], ["Rh", "6c", 0, 0, 0.3741], ["Sn", "3b", 0, 0, 0.5]], "relaxed_in": "r²SCAN", "starting_structure": "a calculated one from the Alexandria database"}, "values": {"mean_charges_e": {"Mg": 1.59, "Hf": 1.7, "Rh": -1.33, "Sn": 0.35}, "charges_of_unlike_sites_e": {"Rh1": -1.21, "Rh2": -1.45}, "mean_basin_volumes_Å3": {"Mg": 5.2, "Hf": 12.9, "Rh": 20.8, "Sn": 16.9}}, "ground_state": {"method": "r²SCAN", "program": "our DFT code", "energy_above_hull_meV_per_atom": 22, "magnetic_order": "ferromagnetic", "kind_of_order_is_decided_in_this_method": false}, "notes_on_the_results": {"notes": ["The remaining notes are on the crystal's structure and ground state.", "The magnetic order is undecided, since the lowest states are too close to rank with confidence. DFT often gives a metal weak moments that the real one lacks, so this one's may not be real.", "The moments vanish in a run with spin–orbit coupling, so the magnetic order that is given may exist only without it."]}, "run_times": {"this_property": ["Our DFT code, r²SCAN single point with Bader charges (8 atoms, 864 k-points, spin-polarised): 32 s on 16 vCPUs (AMD EPYC)."]}}